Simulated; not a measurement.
{"formula": "CaTi2TeO8", "space_group": "C2/m", "property": "refractive index and optical absorption", "method": {"name": "r²SCAN by independent particles, moved to HSE06's gap, without excitons, local fields, phonons or spin–orbit coupling", "program": "dft", "known_error": "In our tests on 54 crystals with direct gaps over 1.2 eV, it missed the refractive index measured below the gap by 3% on average, while Abbe numbers were about a quarter too high, and absorption near the edge was often only half the measured."}, "notes": ["If p, d or f levels of Te form a band edge, spin–orbit coupling mixes them, which can brighten a weak or forbidden transition, though not one that parity forbids, and can shrink the spread between polarisations.", "The onsets share the error of HSE06's gap. In our tests on 25 oxides of early transition metals to which it gave 2 to 4 eV, HSE06 missed the measured gap, mostly an edge of absorption, by 0.4 eV on average, and was usually too wide.", "The remaining notes are on the crystal's structure and ground state.", "The gap in r²SCAN is typically 20 to 30% too narrow, by our tests."], "values": {"refractive_index_at_long_wavelengths": 2.03, "electronic_permittivity": 4.12, "refractive_index_at_589_nm": 2.08, "refractive_index_at_589_nm_by_polarisation": {"along a": 1.98, "along b": 2.08, "perpendicular to the ab plane": 2.18}, "birefringence_at_long_wavelengths": 0.18, "birefringence_at_589_nm": 0.196, "abbe_number": 28, "onset_of_direct_absorption_at_1_per_μm_eV": 4.55, "onset_above_band_gap_eV": 0.86, "onset_of_direct_absorption_at_10_per_μm_eV": 4.94, "direct_absorption_at_589_nm_per_μm": 0, "efficiency_of_an_ideal_solar_cell_0.5_μm_thick_by_direct_absorption_percent": 0.0}, "structure": {"cell": {"a": 7.093, "b": 6.32, "c": 6.528, "beta": 96.23}, "sites": [["Ca", "2a", 0, 0, 0], ["Ti", "4i", 0.4516, 0, 0.7687], ["Te", "2c", 0, 0, 0.5], ["O", "4i", 0.2705, 0, 0.5304], ["O", "4i", 0.3267, 0, 0.9899], ["O", "8j", 0.0052, 0.2092, 0.7156]], "relaxed_in": "r²SCAN", "starting_structure": "a calculated one from the Alexandria database"}, "ground_state": {"method": "r²SCAN", "program": "dft", "energy_above_hull_meV_per_atom": 92, "magnetic_order": "none"}, "notes_on_the_results": {"notes": ["Every transition is moved up by 1.24 eV, which makes the least direct gap 4.21 eV, as in HSE06. The band gap in HSE06 is 3.69 eV, and without phonons nothing is absorbed between the two.", "The transition across r²SCAN's least direct gap, at Γ, is forbidden or nearly so: its Kane energy 2|p|²/m is under 0.01 eV. The first transition at that point whose mean Kane energy is 1 eV or more lies 1.90 eV higher.", "Direct absorption that is under 1 per μm, but can still matter in a thick piece, begins at the least direct gap of 4.21 eV.", "Some polarisation reaches 1 per μm at 4.50 eV, and at 4.93 eV all of them do, a spread of 0.43 eV. The first polarisation lies along b and the last at 31° from a, 90° apart.", "Up to 11 eV, the mean ε₂, smoothed by 0.1 eV, has peaks of 4.0 at 5.9 eV, 4.7 at 7.4 eV, 4.6 at 8.1 eV and 4.9 at 10.1 eV."]}, "run_times": {"this_property": ["HSE06 single point with band energies (12 atoms, 75 k-points, bands at 7 k-points): 19 s on 16 vCPUs (AMD EPYC).", "r²SCAN single point with independent-particle optics (12 atoms, 108 k-points, 98 bands, k·p interpolation between the k-points): 44 s on 4 vCPUs (AMD EPYC).", "r²SCAN single point with independent-particle optics (12 atoms, 108 k-points, 1 k-point for the optics, 34 empty bands): 16 s on 4 vCPUs (AMD EPYC).", "Together these used 9.1 vCPU-minutes."]}}